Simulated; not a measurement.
{"formula": "Nb2Rh2GaSb", "space_group": "I-42d", "property": "band gap", "method": {"name": "HSE06, without phonons or spin–orbit coupling, but for the values that name the coupling", "program": "dft"}, "notes": ["The change that spin–orbit coupling makes to the gap is from HSE06 made self-consistent with it."], "structure": {"cell": {"a": 6.069, "c": 12.111}, "sites": [["Nb", "8c", 0, 0, 0.2441], ["Rh", "8d", 0.2461, 0.25, 0.125], ["Ga", "4a", 0, 0, 0], ["Sb", "4b", 0, 0, 0.5]], "relaxed_in": "r²SCAN", "starting_structure": "a calculated one from the Open Quantum Materials Database"}, "values": {"band_gap_eV": 0.9, "gap_type": "direct", "valence_top_at": "Γ", "conduction_bottom_at": "Γ", "least_direct_gap_eV": 0.9, "band_gap_with_spin_orbit_eV": 0.9, "least_direct_gap_with_spin_orbit_eV": 0.9}, "ground_state": {"method": "r²SCAN", "program": "dft", "energy_above_hull_meV_per_atom": 3, "band_gap_eV": 0.51, "band_gap_with_spin_orbit_eV": 0.51, "magnetic_order": "none"}, "notes_on_the_results": {"on_the_method": {"known_error": "In our tests on 13 compounds of Ru, Rh or Os without moments, to which it gave under 2.3 eV, HSE06's gap was always wider than the measured one, by 0.35 eV on average."}}, "run_times": {"this_property": ["HSE06 single point with band energies (12 atoms, 75 k-points, bands at 4 k-points): 61 s on 16 vCPUs (AMD EPYC).", "HSE06 single point (12 atoms, 16 k-points): 11 s on 16 vCPUs (AMD EPYC).", "HSE06+SOC single point (12 atoms, 16 k-points): 82 s on 16 vCPUs (AMD EPYC).", "Together these used 41 vCPU-minutes."]}}